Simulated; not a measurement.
{"formula": "Sr2Pd4AlSn3", "space_group": "P-4m2", "property": "relaxed structure and formation energy", "method": {"name": "r²SCAN", "program": "dft", "known_error": "On alloys and other crystals with few anions or none in our tests, it missed measured formation enthalpies by 0.05 eV per atom and volumes by 1.5% on average. Its competing phases and elements may have used any of our builds. Put on one zero, their energies agreed within 0.13 meV per atom in nine of ten, but about one magnetic run in fifty ended in another state."}, "notes": ["A learned potential took the relaxation's first steps, and DFT finished it. No distortion of lower symmetry was looked for, except any that an order of spins or orbitals brings, so the crystal may be unstable against one.", "The values with spin–orbit coupling rest on a further run, with no atom moved. All the others leave it out.", "The hull is built from a list of measured and predicted phases of these elements, in the same method. Most of those were relaxed by a learned potential and then loosely by DFT, which in a few left the potential's cell as it was.", "In our tests the cohesive energies of 22 transition metals missed by 0.4 eV per atom on average, and a compound carries its elements' errors in proportion.", "The states at the Fermi level are averaged over about 0.1 eV.", "A label such as Pd1 counts that element's sites, in the structure's order.", "The formation energy is relative to fcc Sr (ferromagnetic in r²SCAN, unlike the real metal; the moments lower that metal by about 8 meV per Sr atom), fcc Pd (ferromagnetic in r²SCAN, unlike the real metal; the moments lower that metal by about 10 meV per Pd atom), fcc Al and grey Sn.", "Our list of phases has no other structure of this formula, so none was compared.", "r²SCAN puts grey tin, the reference for Sn, about 0.1 eV per atom too far below white tin, the metal (against the real difference in Mehl et al., arXiv:2010.07168). So a metal's formation energy can be about 0.1 eV too high for each Sn atom, as our fit to measured intermetallics also finds, with a wide scatter. That changes its energy above the hull only where elemental Sn is a competing phase."], "values": {"formation_energy_eV_per_atom": -0.746, "energy_above_hull_meV_per_atom": 55, "cohesive_energy_eV_per_atom": 4.08, "band_gap_eV": 0.0, "states_at_fermi_level_per_eV_per_atom": 0.53, "unenhanced_sommerfeld_coefficient_mJ_per_K2_per_mol_of_atoms": 1.25, "density_g_per_cm3": 7.27, "volume_Å3_per_atom": 22.46, "magnetic_order": "none", "formation_energy_with_spin_orbit_eV_per_atom": -0.743, "band_gap_with_spin_orbit_eV": 0.0, "states_at_fermi_level_with_spin_orbit_per_eV_per_atom": 0.53, "dimensions_of_bonding": 3, "is_polar": false, "nearest_neighbours_Å": {"Pd–Al": 2.64, "Pd–Sn": 2.64, "Sr–Sn": 3.48}, "neighbours": {"Sr": "6 Sn (4 at 3.48 and 2 at 3.55 Å), 8 Pd (4 at 3.50 and 4 at 3.53 Å) and 2 Al at 3.55 Å [1 more Sn at 4.07 Å]", "Pd1 and Pd2": "4 Sn at 2.66 Å, 4 Pd at 3.22 Å and 4 Sr at 3.53 Å", "Pd3": "2 Al at 2.64 Å, 3 Sn (2 at 2.64 and 1 at 2.69 Å) and 4 Sr at 3.50 Å", "Al": "4 Pd at 2.64 Å, 4 Sn at 3.22 Å and 4 Sr at 3.55 Å [distorted cuboctahedron]", "Sn1": "4 Pd at 2.64 Å, 4 Al at 3.22 Å and 4 Sr at 3.55 Å", "Sn2": "5 Pd (4 at 2.66 and 1 at 2.69 Å) and 4 Sr at 3.48 Å [1 more Sr at 4.07 Å]"}, "lowest_mixture_of_other_formulas": [{"formula": "SrPd2Sn2", "space_group": "P2_1/m", "share_of_atoms": 0.5, "formation_energy_eV_per_atom": -0.747, "structure_is_from": "OQMD"}, {"formula": "SrPdSn", "space_group": "P2_1/c", "share_of_atoms": 0.3, "formation_energy_eV_per_atom": -0.808, "structure_is_from": "Alexandria"}, {"formula": "PdAl", "space_group": "P2_13", "share_of_atoms": 0.2, "formation_energy_eV_per_atom": -0.926, "structure_is_from": "the Materials Project"}], "energy_above_that_mixture_meV_per_atom": 55}, "structure": {"cell": {"a": 4.556, "c": 10.821}, "sites": [["Sr", "2g", 0, 0.5, 0.2487], ["Pd", "1a", 0, 0, 0], ["Pd", "1b", 0.5, 0.5, 0], ["Pd", "2g", 0, 0.5, 0.6241], ["Al", "1c", 0.5, 0.5, 0.5], ["Sn", "1d", 0, 0, 0.5], ["Sn", "2g", 0, 0.5, 0.8725]], "relaxed_in": "r²SCAN", "before_relaxation": {"source": "a calculated one from the Alexandria database", "space_group": "P-4m2", "cell": {"a": 4.548, "c": 11.089}, "sites": [["Sr", "2g", 0, 0.5, 0.251], ["Pd", "1a", 0, 0, 0], ["Pd", "1b", 0.5, 0.5, 0], ["Pd", "2g", 0, 0.5, 0.6257], ["Al", "1c", 0.5, 0.5, 0.5], ["Sn", "1d", 0, 0, 0.5], ["Sn", "2g", 0, 0.5, 0.8701]]}}, "notes_on_the_results": {"notes": ["No lower state came from starting with parallel or opposed spins."]}, "run_times": {"relaxation_and_ground_state": ["The learned potential PET-MAD, first guess at the structure, which DFT may not use (10 atoms): 14 s on 4 vCPUs (AMD EPYC).", "r²SCAN single point, 11 runs: from 16 s (10 atoms, 144 k-points, light settings) to 81 s (20 atoms, 72 k-points, spin-polarised, light settings) on 4 vCPUs (Intel Xeon), summing to 8.0 min.", "r²SCAN single point (20 atoms, 72 k-points, spin-polarised, light settings): 16 s on 16 vCPUs (AMD EPYC).", "r²SCAN relaxation (10 atoms, 192 k-points, 5 steps): 12 s on 16 vCPUs (Intel Xeon).", "r²SCAN single point with band energies (10 atoms, 196 k-points, bands at 121 k-points): 12 s on 16 vCPUs (AMD EPYC).", "r²SCAN single point with density of states (10 atoms, 147 k-points, 1,176-point k-mesh for the density of states): 10 s on 16 vCPUs (AMD EPYC).", "r²SCAN+SOC single point with density of states (10 atoms, 147 k-points, 1,176-point k-mesh for the density of states): 41 s on 16 vCPUs (AMD EPYC).", "Together these used 57 vCPU-minutes."]}}